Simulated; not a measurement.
{"formula": "SrMn3(CO3)4", "space_group": "R32", "property": "relaxed structure and formation energy", "method": {"name": "r²SCAN+U (U = 1.7 eV on Mn)", "program": "dft", "known_error": "On oxides and halides with a U in our tests, it missed measured formation enthalpies by 0.03 eV per atom and volumes by 1% on average. Its competing phases and elements may have used any of our builds. Put on one zero, their energies agreed within 0.13 meV per atom in nine of ten, but about one magnetic run in fifty ended in another state."}, "notes": ["The hull is built from a list of measured and predicted phases of these elements, in the same method. Most of those were relaxed by a learned potential and then loosely by DFT, which in a few left the potential's cell as it was.", "The energies of the metals with a U, and of O₂, F₂ and Cl₂, each have a shift that is fitted to measured formation enthalpies.", "A label such as C1 counts that element's sites, in the structure's order.", "Our list of phases has no other structure of this formula, so none was compared.", "Its gap is called direct or indirect in the zone of the magnetic cell, which is twice as large as the crystal's primitive cell and folds its bands.", "In our tests on oxides of divalent Mn or Ni, the gap in r²SCAN with a U was mostly too narrow, by up to 1.8 eV.", "r²SCAN+U can choose the wrong magnetic order, or give one to a crystal that really has none."], "caution": "Some of these results are doubtful; see the notes after them.", "structure": {"cell": {"a": 9.816, "c": 8.2}, "sites": [["Sr", "3a", 0, 0, 0], ["Mn", "9d", 0.5389, 0, 0], ["C", "3b", 0, 0, 0.5], ["C", "9e", 0.4577, 0, 0.5], ["O", "9e", 0.5896, 0, 0.5], ["O", "9e", 0.8688, 0, 0.5], ["O", "18f", 0.0043, 0.207, 0.1828]], "relaxed_in": "r²SCAN+U (U = 1.7 eV on Mn)", "before_relaxation": {"source": "a calculated one from the Alexandria database", "space_group": "R32", "cell": {"a": 9.92, "c": 8.338}, "sites": [["Sr", "3a", 0, 0, 0], ["Mn", "9d", 0.5383, 0, 0], ["C", "3b", 0, 0, 0.5], ["C", "9e", 0.4587, 0, 0.5], ["O", "9e", 0.5906, 0, 0.5], ["O", "9e", 0.8689, 0, 0.5], ["O", "18f", 0.0031, 0.2058, 0.1827]]}}, "values": {"formation_energy_eV_per_atom": -2.009, "energy_above_hull_meV_per_atom": 20, "band_gap_eV": 4.14, "gap_is_direct": false, "least_direct_gap_eV": 4.2, "density_g_per_cm3": 3.59, "volume_Å3_per_atom": 11.4, "magnetic_order": "antiferromagnetic", "kind_of_order_is_decided_in_this_method": true, "net_moment_μB_per_formula_unit": 0.0, "dimensions_of_bonding": 3, "is_polar": false, "nearest_neighbours_Å": {"C–O": 1.28, "Mn–O": 2.12, "Sr–O": 2.51}, "neighbours": {"Sr": "6 O at 2.51 Å [SrO₆ trigonal prism; 6 more O at 3.27 Å]", "Mn": "6 O (2 at 2.12, 2 at 2.21 and 2 at 2.23 Å) [MnO₆ octahedron, angles 76 to 101°]", "C1 and C2": "3 O at 1.28 to 1.29 Å", "O1 and O2": "1 C at 1.29 Å and 2 Mn at 2.21 to 2.23 Å", "O3": "1 C at 1.28 Å, 1 Mn at 2.12 Å (C–O–Mn 133°) and 1 Sr at 2.51 Å"}, "shortest_distances_of_other_pairs_Å": {"Mn–Mn": 3.49, "Sr–Mn": 3.96}, "lowest_mixture_of_other_formulas": [{"formula": "MnCO3", "space_group": "R-3c", "share_of_atoms": 0.75, "formation_energy_eV_per_atom": -1.855, "structure_is_from": "the Materials Project"}, {"formula": "SrCO3", "space_group": "Pnma", "share_of_atoms": 0.25, "formation_energy_eV_per_atom": -2.552, "structure_is_from": "the Materials Project"}], "energy_above_that_mixture_meV_per_atom": 20}, "notes_on_the_results": {"notes": ["A learned potential took the relaxation's first steps, and DFT finished it. Its relaxation looked for no distortion of lower symmetry, except any that an order of spins or orbitals brings. A separate calculation of its harmonic phonons, in the same method, gave an imaginary mode. That may mean that the crystal would distort at 0 K, but in a metal or a magnet it can also be only an error of that calculation. These values are for the structure as given.", "Through its 6 O, Sr shares corners with 6 Mn and 6 C. Through its 6 O, Mn shares edges with 2 Mn, and corners with 2 Sr and 6 C. Through its 3 O, C1 shares corners with 6 Mn. Through its 3 O, C2 shares corners with 2 Sr and 4 Mn.", "The formation energy is relative to fcc Sr (ferromagnetic in r²SCAN, unlike the real metal; the moments lower that metal by about 8 meV per Sr atom), Mn's fitted energy, graphite and O₂'s fitted energy.", "Occupations of the d shells' natural orbitals, out of 1 for each spin, with U = 1.7 eV on Mn: Mn, majority 1.00 × 3, 0.99 × 2 and minority 0.08 × 2, 0.02 × 3."]}, "run_times": {"relaxation_and_ground_state": ["The learned potential PET-OMat, first guess at the structure, which DFT may not use (20 atoms): 10 s on 4 vCPUs (AMD EPYC).", "r²SCAN+U single point, 4 runs (20 atoms, spin-polarised): from 17 s to 42 s (both of those: 54 k-points, light settings) on 4 vCPUs (AMD EPYC), summing to 1.8 min.", "r²SCAN+U single point, 9 runs (spin-polarised): from 14 s (40 atoms, 32 k-points, light settings) to 51 s (40 atoms, 88 k-points) on 16 vCPUs (AMD EPYC), summing to 3.4 min.", "r²SCAN+U relaxation (20 atoms, 54 k-points, spin-polarised, 6 steps): 17 s on 16 vCPUs (AMD EPYC).", "r²SCAN+U single point with band energies, 3 runs (40 atoms, 88 k-points, spin-polarised): from 93 s (bands at 35 k-points) to 1.9 min (bands at 80 k-points) on 16 vCPUs (AMD EPYC), summing to 5.1 min.", "Together these used 2.5 vCPU-hours."]}}